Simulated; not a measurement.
{"formula": "MgAuGa", "space_group": "P-62m", "property": "Seebeck coefficient against doping and temperature", "of": {"carriers": "electrons"}, "method": {"name": "Boltzmann equation at a constant relaxation time, on HSE06's bands with spin–orbit coupling, as our own script fitted them to its levels and r²SCAN's", "program": "The DFT code and BoltzTraP2 26.3.1", "known_error": "In our tests on five undoped semimetals at 300 K, it had the wrong sign in two, and missed the measured coefficients by 8 to 79 μV/K, while it gave another, Fe₂VAl, a false gap of about 1 eV. In later tests with the DFT code on ScAs and WSi₂, whose bands overlap by over 1 eV, it had the right signs, and missed their small coefficients by up to 7 μV/K. Our only test on a doped crystal whose bands overlap by over 0.1 eV in r²SCAN was Cu₃SbSe₄, which is really a semiconductor, and there it missed measured coefficients by up to 370 μV/K."}, "notes": ["Each mass is that of one parabolic band with as many electrons and the same conductivity or Seebeck coefficient. Those are of the electrons alone, and count the undoped crystal's own among them.", "The values without an axis are for grains of all orientations side by side.", "While one sign of carrier conducts, the coefficient depends on how the relaxation time changes with energy, and not on its length. The second set of values has scattering in proportion to the density of states, which in doped crystals missed measurements by more, nearly always falling short, and sometimes had the wrong sign. Among undoped semimetals it had the measured sign in CoSi, NbP, NbAs, TaAs and ScAs, but on r²SCAN's bands not in Fe₂VAl.", "Doping only moves the Fermi level in the static crystal's bands, which is crude at 10²¹ per cm³. Phonon drag and polarons are left out, and whether the crystal can be so doped or so heated isn't calculated."], "caution": "Some of these results are doubtful; see the notes after them.", "values": {"seebeck_coefficient_microvolt_per_K": null}, "structure": {"cell": {"a": 7.362, "c": 3.391}, "sites": [["Mg", "3f", 0.3824, 0, 0], ["Au", "1a", 0, 0, 0], ["Au", "2d", "1/3", "2/3", 0.5], ["Ga", "3g", 0.7177, 0, 0.5]], "relaxed_in": "r²SCAN", "starting_structure": "a measured one from the Crystallography Open Database"}, "ground_state": {"method": "r²SCAN", "program": "dft", "energy_above_hull_meV_per_atom": 0, "magnetic_order": "none"}, "notes_on_the_results": {"notes": ["The interpolation misses further points by about 15 meV, which is more than our check allows. So the figures are only a guide, and aren't counted as this crystal's values.", "The bands are r²SCAN's, corrected by a fit to HSE06's own levels at 63 k-points. Near the edges the fit misses a point that is left out of it by about 23 meV, on average.", "The bands have an overlap of 3.34 eV, against an overlap of 3.02 eV in r²SCAN with spin–orbit coupling. A narrow gap or an overlap can change much with the method, and these results with it. HSE06 was made self-consistent on a thin k-mesh, which can widen a narrow gap by about 0.05 eV.", "Within 0.3 eV of their bottom, the conduction bands have minima at A (one valley) and at A (one valley, 0.16 eV higher). Near the valence band's top the fit misses one of HSE06's own levels by 28 meV. Valleys with a barrier of under 15 meV between them count as one.", "BoltzTraP2 interpolated the bands from 681 k-points that symmetry leaves distinct, and misses further points in and around the overlap by about 15 meV.", "If the real crystal has a gap, even HSE06 may leave it too narrow or closed, since the structure was relaxed without one, which can move the bonds that set it.", "The undoped crystal's own electrons and holes change the coefficient by 10 μV/K or more up to 10²¹ per cm³ at 300 K, up to 10²¹ at 600 K and up to 10²¹ at 900 K, and the second set's often at heavier doping and lower temperature too. Those values, of which some even have their sign reversed, hang on the overlap, and on giving electrons and holes the same relaxation time.", "The undoped values hang on the overlap, and the coefficient above all on the assumption that electrons and holes have the same relaxation time.", "The highest power factor is sought among the dopings of 10¹⁷ to 10²¹ per cm³ that give the coefficient the carriers' own sign, and leave the Fermi level within 0.5 eV of the overlap. At 600 and 900 K it is still rising at one of those limits. At 300, 600 and 900 K its coefficient is under 100 μV/K in size, so the carriers' own conduction of heat would leave a poor thermoelectric."]}, "run_times": {"this_property": ["r²SCAN+SOC single point with band energies, 12 runs (9 atoms, 432 k-points): from 22 s (bands at 9 k-points) to 49 s (bands at 82 k-points) on 16 vCPUs (AMD EPYC), summing to 7.5 min.", "Gaussian-process model of a hybrid's correction to the bands, 5 runs: 2 s each on 4 vCPUs (AMD EPYC), summing to 10 s.", "HSE06+SOC single point with band energies, 5 runs (9 atoms, 45 k-points, light settings): from 5.3 min (bands at 9 k-points) to 6.7 min (bands at 12 k-points) on 16 vCPUs (AMD EPYC), summing to 30 min.", "BoltzTraP2, band interpolation and Boltzmann transport (9 atoms, 24 bands, 681 irreducible k-points): 38 s on 4 vCPUs (AMD EPYC).", "BoltzTraP2, band interpolation and search for valleys (9 atoms, 24 bands, 681 irreducible k-points): 26 s on 4 vCPUs (AMD EPYC).", "Together these used 10 vCPU-hours."]}}